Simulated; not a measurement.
{"reaction": "AsMe2(iBu) → AsMe2 + iBu", "what": "Loss of iBu from isobutyldimethylarsine as a radical, in the gas", "ligands": {"Me": "methyl", "iBu": "isobutyl"}, "about": "Each species is calculated as one uncharged molecule in vacuum, in its lowest form found, whatever its form in a real solid, liquid or vapour. Molecules are chosen to fill series, and some have never been made.", "series": ["Loss of iBu from MMe2(iBu) as a radical, in the gas", "Loss of X from AsMe2X as a radical, in the gas", "Loss of iBu from As(iBu)Z2 as a radical, in the gas"], "method": {"program": "The DFT code, in Gaussian basis sets, with all electrons and scalar relativity (X2C).", "structures": "Shapes, conformers and spins were searched with the learned potential OrbMol-v2. The lowest few of each spin were then relaxed in PBE0-D3(BJ), which also gave the harmonic vibrations. That used x2c-TZVPPall on C and H, and the energies' basis on other atoms.", "energies": "Single points on those structures, each with a search for lower electronic states, in x2c-TZVPPall (quadruple zeta from K on) with added diffuse functions, and with no counterpoise correction. Open shells are unrestricted, and so is a singlet where that lowers it. Each species has the spin that is lowest in ωB97M-V, which is the main method. ωB97M(2) is a double hybrid.", "CCSD(T)": "On restricted Hartree–Fock orbitals, in x2c-TZVPPall, plus MP2's change on going to x2c-QZVPPall with added diffuse functions. Hf to Hg instead have cc-pwCVTZ-PP and cc-pwCVQZ-PP, with core potentials. The valence is correlated, with any shells just under it, and the rest is frozen. It isn't extrapolated to a complete basis.", "thermal_terms": "An ideal gas at 1 bar, of rigid rotors with PBE0-D3(BJ)'s unscaled harmonic vibrations. The entropy of modes under about 100 cm⁻¹ is damped by Grimme's formula. Only one conformer counts, so entropies and free energies of floppy molecules are rough. All the methods share these terms, and the spin–orbit shift.", "charges_and_bond_orders": "Intrinsic charges and spin populations come from the DFT code's own form of intrinsic atomic orbitals, and bond orders are Wiberg–Mayer indices in similar orbitals.", "spin_orbit_coupling": "Only degenerate radicals' first-order lowering is counted, from their PBE0 orbitals, or for a free atom from the DFT code's built-in PBE atom."}, "check_against_measurements": "On 36 measured main-group bond enthalpies (nearly all to H, halogens or alkyls, and none of them to Ga or In), ωB97M-V is off by a mean of 10 kJ/mol (3.1%), and passes the marks that were set beforehand. Its changes between like molecules are 18% off, and 40 of the 40 clear ones have the right sign. The other methods' mean errors are PBE0-D3(BJ) 4.7% on 39, r²SCAN-D4 5.4% on 39, ωB97M(2) 3.3%, CCSD(T) 3.3% on 38. Cases that the two ωB97M functionals were probably fitted to don't count for those.", "check_of_the_search": "Of 139 random reactions that were searched again, with 2.5 times the effort and other random starts, 0 of 263 species and 2 of 32 saddles came out over 4 kJ/mol lower. The largest fall in a barrier was 41 kJ/mol (13%). The reaction enthalpies moved by a mean of 0.1 kJ/mol (0.04%). That leaves out 1 whose repeat hadn't ended.", "products_less_reactants": {"enthalpy_at_298_K_kJ_per_mol": {"ωB97M-V": 261.7, "PBE0-D3(BJ)": 255.2, "r²SCAN-D4": 238.5, "ωB97M(2)": 272.2, "CCSD(T)": 266.7}, "agreement": "The 5 values agree on its sign. They span 34 kJ/mol, or 13% of ωB97M-V's.", "its_parts_kJ_per_mol": {"ωB97M-V electronic energy": 276.4, "spin–orbit shift": 0.0, "PBE0-D3(BJ) zero-point energy": -17.7, "heating to 298 K": 3.0}, "PBE0-D3(BJ)_entropy_at_298_K_J_per_mol_K": 191, "ωB97M-V_Gibbs_energy_at_1_bar_kJ_per_mol": {"298 K": 205, "500 K": 165, "700 K": 125}, "D3(BJ)_dispersion's_part_of_PBE0's_value_kJ_per_mol": 15.5}, "the_broken_bond_in_PBE0-D3(BJ)": {"ligand": "iBu", "distances_Å": {"As–C": 1.974}, "bond_order": 0.95, "relaxed_force_constant_N_per_m": 235, "ligand's_intrinsic_charge_e": -0.17, "ligand's_Bader_charge_e": -0.28, "electronic_energy_to_part_the_unrelaxed_fragments_kJ_per_mol": 302, "their_relaxation_afterwards_kJ_per_mol": {"the rest": -1, "the ligand": -32}}, "ceilings_on_the_rate": {"method": "A rough ceiling, as no path was searched: the equilibrium constant, times the rate at which the two products would rejoin if every collision of hard spheres 5 Å across did so, and at most kT/h. A barrier to rejoining, a change of spin or the need to line up makes the real rate lower, perhaps by powers of ten. It's the forward rate alone, in the high-pressure limit, so a small molecule at a reactor's pressure can be far slower, and a surface far faster. The rates aren't checked against measurements, and an error of 10 kJ/mol changes one 8-fold at 300 °C. The methods share their entropies, whose error can be tenfold too, and isn't in the spread.", "200 °C": {"log10_of_the_rate_per_s": {"ωB97M-V": -9.0, "PBE0-D3(BJ)": -8.3, "r²SCAN-D4": -6.4, "ωB97M(2)": -10.1, "CCSD(T)": -9.5}, "spread_across_methods_in_powers_of_ten": 3.7, "in_ωB97M-V": {"set_by": "the products' parting", "ΔH_kJ_per_mol": 261, "log10_of_the_prefactor_of_exp(−ΔH/RT)_per_s": 19.9}}, "300 °C": {"log10_of_the_rate_per_s": {"ωB97M-V": -3.9, "PBE0-D3(BJ)": -3.3, "r²SCAN-D4": -1.8, "ωB97M(2)": -4.9, "CCSD(T)": -4.4}, "spread_across_methods_in_powers_of_ten": 3.1, "in_ωB97M-V": {"set_by": "the products' parting", "ΔH_kJ_per_mol": 261, "log10_of_the_prefactor_of_exp(−ΔH/RT)_per_s": 19.9}}, "400 °C": {"log10_of_the_rate_per_s": {"ωB97M-V": -0.4, "PBE0-D3(BJ)": 0.1, "r²SCAN-D4": 1.4, "ωB97M(2)": -1.2, "CCSD(T)": -0.8}, "spread_across_methods_in_powers_of_ten": 2.6, "in_ωB97M-V": {"set_by": "the products' parting", "ΔH_kJ_per_mol": 260, "log10_of_the_prefactor_of_exp(−ΔH/RT)_per_s": 19.8}}}, "species": [{"species": "AsMe2(iBu)", "name": "isobutyldimethylarsine", "formula": "C6H15As", "spin": "singlet", "starts_relaxed": {"by the learned potential": 32, "by DFT, until clearly higher": 3}, "in_PBE0-D3(BJ)": {"bonds_to_the_centre": [{"ligand": "Me", "count": 2, "distances_Å": {"As–C": 1.964}, "bond_order": 0.97, "relaxed_force_constant_N_per_m": 245, "ligand's_intrinsic_charge_e": -0.19}, {"ligand": "iBu", "count": 1, "distances_Å": {"As–C": 1.974}, "bond_order": 0.95, "relaxed_force_constant_N_per_m": 235, "ligand's_intrinsic_charge_e": -0.17}], "angles_degrees": {"C–As–C": [96, 97]}, "centre's_charge_e": {"intrinsic": 0.54, "Bader": 0.89}, "dipole_moment_D": 0.94, "highest_filled_level_eV": -6.44, "orbital_gap_eV": 6.27, "zero_point_energy_kJ_per_mol": 514.5, "entropy_at_298_K_J_per_mol_K": 431, "strongest_harmonic_infrared_bands_[cm⁻¹,km/mol]": [[3036, 77], [3050, 36], [3111, 60], [3120, 62], [3144, 20]], "atoms_Å": "As 0.000 0.000 0.000; C -0.162 -0.652 -1.846; H -0.060 0.180 -2.542; H -1.125 -1.141 -2.003; H 0.640 -1.364 -2.042; C -0.481 -1.687 0.881; H 0.335 -2.399 0.762; H -0.633 -1.509 1.945; H -1.392 -2.106 0.450; C -1.077 3.222 -0.080; C -1.954 2.116 -0.649; C -3.415 2.545 -0.665; C -1.795 0.812 0.123; H -0.021 2.945 -0.084; H -1.359 3.436 0.955; H -1.189 4.145 -0.653; H -1.649 1.939 -1.687; H -3.551 3.466 -1.237; H -3.772 2.729 0.352; H -4.051 1.775 -1.107; H -2.514 0.067 -0.228; H -1.994 0.983 1.187"}}, {"species": "AsMe2", "name": "dimethylarsenic", "formula": "C2H6As", "spin": "doublet", "⟨S²⟩_in_ωB97M-V": 0.753, "starts_relaxed": {"by the learned potential": 16, "by DFT, until clearly higher": 1}, "in_PBE0-D3(BJ)": {"bonds_to_the_centre": [{"ligand": "Me", "count": 2, "distances_Å": {"As–C": 1.963}, "bond_order": 1.01, "relaxed_force_constant_N_per_m": 243, "ligand's_intrinsic_charge_e": -0.17}], "angles_degrees": {"C–As–C": [96]}, "centre's_charge_e": {"intrinsic": 0.34, "Bader": 0.58}, "centre's_intrinsic_spin_population": 0.99, "dipole_moment_D": 1.13, "highest_filled_level_eV": -5.79, "orbital_gap_eV": 3.56, "zero_point_energy_kJ_per_mol": 190.6, "entropy_at_298_K_J_per_mol_K": 309, "strongest_harmonic_infrared_bands_[cm⁻¹,km/mol]": [[589, 31], [912, 22], [1459, 19], [3046, 22], [3156, 14]], "atoms_Å": "As 0.000 0.000 0.000; C 1.621 -0.310 -1.063; H 2.457 0.257 -0.650; H 1.878 -1.371 -1.050; H 1.450 0.003 -2.092; C 0.733 -0.680 1.690; H -0.020 -0.608 2.472; H 1.035 -1.723 1.577; H 1.607 -0.094 1.979"}}, {"species": "iBu", "name": "isobutyl radical", "formula": "C4H9", "smiles": "[CH2]C(C)C", "spin": "doublet", "⟨S²⟩_in_ωB97M-V": 0.753}], "run_times": ["search over shapes, conformers and spins, with the learned potential OrbMol-v2, 3 runs (9 to 22 atoms): 18 to 207 s each on 4 vCPUs (AMD EPYC, Intel Xeon).", "PBE0-D3(BJ) relaxations and vibrations, in the DFT code (22 atoms): 241 s on 8 vCPUs (AMD EPYC).", "single points in four functionals, with PBE0's charges and bond orders, in the DFT code (22 atoms): 95 s on 8 vCPUs (AMD EPYC).", "PBE0-D3(BJ) relaxations and vibrations, in the DFT code, 2 runs (9 to 13 atoms): 40 to 43 s each on 4 vCPUs (AMD EPYC).", "single points in four functionals, with PBE0's charges and bond orders, in the DFT code, 2 runs (9 to 13 atoms): 35 to 40 s each on 4 vCPUs (AMD EPYC).", "CCSD(T) in a triple-zeta basis, and MP2 in a quadruple-zeta one, in the DFT code (22 atoms): 257 s on 32 vCPUs (AMD EPYC).", "CCSD(T) in a triple-zeta basis, and MP2 in a quadruple-zeta one, in the DFT code, 2 runs (9 to 13 atoms): 69 to 80 s each on 8 vCPUs (AMD EPYC).", "PBE0-D3(BJ) single points of the two unrelaxed fragments, in the DFT code (9 atoms): 9 s on 4 vCPUs (AMD EPYC)."]}